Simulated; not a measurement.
{"formula": "CmZnAsO", "space_group": "P4/nmm", "property": "magnetic ground state among collinear orders", "method": {"name": "r²SCAN", "program": "dft", "known_error": "On compounds of Ce, Yb and the actinides in our tests, it told rightly whether a magnet has a net moment or is an antiferromagnet in 29 of 41, and gave moments to 30 of 43 that have no magnetic order."}, "notes": ["The moments are spins alone, and a site's is that within a sphere whose radius is about 0.4 of its atom's shortest bond.", "The values with spin–orbit coupling rest on a further run, with no atom moved and the spins started along c. All the others leave it out.", "Nearly all the compounds of Cm from which the hull is built are copies of like elements' compounds, so a missing competing phase is likelier than usual.", "The fillings of the 5f orbitals in these states weren't compared, so some of the difference between them may not be a coupling of the spins.", "The gap in r²SCAN is typically 20 to 30% too narrow, by our tests.", "With spin–orbit coupling a gap in r²SCAN is usually too narrow, so it needn't be nearer the real one than the gap without."], "caution": "Some of these results are doubtful; see the notes after them.", "values": {"magnetic_order": "antiferromagnetic", "kind_of_order_is_decided_in_this_method": true, "net_moment_μB_per_formula_unit": 0.0, "site_moments_μB": {"Cm": [6.34, -6.34]}, "with_spin_orbit": {"sizes_of_spin_moments_μB": {"Cm": 6.17}}, "without_it_on_the_same_k_points": {"sizes_of_spin_moments_μB": {"Cm": 6.34}}, "list_of_orders": [{"order": "spins opposed in half of the Cm–Cm pairs at 3.69 Å, all at 3.99 Å and half at 7.19 Å", "energy_meV_per_magnetic_atom": -24}, {"order": "the ground state's order (spins opposed in all of the Cm–Cm pairs at 3.69 Å, none at 3.99 Å and all at 7.19 Å)", "energy_meV_per_magnetic_atom": -24}, {"order": "spins opposed in all of the Cm–Cm pairs at 3.69 Å, none at 3.99 Å and none at 7.19 Å", "energy_meV_per_magnetic_atom": -24}, {"order": "spins opposed in half of the Cm–Cm pairs at 3.69 Å, half at 3.99 Å and half at 7.19 Å", "energy_meV_per_magnetic_atom": -18.1}, {"order": "parallel spins", "energy_meV_per_magnetic_atom": 0}]}, "structure": {"origin_choice": 2, "cell": {"a": 3.996, "c": 8.968}, "sites": [["Cm", "2c", 0.25, 0.25, 0.3684], ["Zn", "2a", 0.75, 0.25, 0], ["As", "2c", 0.25, 0.25, 0.8241], ["O", "2b", 0.75, 0.25, 0.5]], "relaxed_in": "r²SCAN", "starting_structure": "a calculated one, made by putting other elements into a structure from the Materials Project or the Crystallography Open Database, with its cell estimated from like compounds, by learned potentials and a fit to DFT's volumes"}, "ground_state": {"method": "r²SCAN", "program": "dft", "energy_above_hull_meV_per_atom": 0}, "notes_on_the_results": {"notes": ["By their coarse meshes of k-points, the list's energies can be several meV off.", "Spins are opposed in all of the Cm–Cm pairs at 3.68 Å and in none at 4.00 Å. The spins form alternating (001) layers, 2.4 to 6.6 Å apart.", "This is the lowest state found from seven collinear starts. The list's distances and energies, per Cm, are from rougher runs with fewer k-points, on the structure relaxed from parallel spins. With the two compared states relaxed and with the full k-points, this state lies 25 meV per Cm below parallel spins. The list leaves out further states, from −12.2 up."]}}